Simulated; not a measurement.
{"formula": "CuInW2O8", "space_group": "C2/c", "property": "point defect", "of": {"defect": "W on In's site"}, "method": {"name": "DD-RSH-CAM supercell at one k-point, with the atoms held where r²SCAN left them after a search in PBEsol, and corrected for its size", "program": "VASP 6.6.1, with our DFT code for the band gap and the permittivities, and pydefect 0.10.1 for the correction"}, "notes": ["Charges from +3 to −3 were calculated, in a supercell of 96 atoms whose images lie 9.9 Å apart. There, at one mean-value k-point, away from Γ, VASP relaxed 30 defect structures with PBEsol, and then, with r²SCAN, the best at each charge that the defect held. A relaxation stops, often at its first step in the second functional, once it is predicted to gain under 4 meV more in the first or 8 meV in the second, and that gain is counted. One that runs out of steps may have up to 50 meV left. The size correction (after Kumagai and Oba) uses a static permittivity of 14 to 22 by axis.", "Where W has a partly filled d or f shell, its levels are less sure, since its structures and spins come from semilocal functionals, and a hybrid too can misplace such a shell.", "Each charge's spin was chosen at a k-point that splits degenerate levels, and in PBEsol unless another came close there, so a higher one may be the true one. Only the nearest neighbours are listed, so longer bonds may be left out.", "The remaining notes are on the crystal's structure and ground state.", "r²SCAN puts Cu's and Ag's filled d levels too high, so such a compound's gap is typically 0.8 to 1.5 eV too narrow, and can close."], "caution": "Some of these results are doubtful; see the notes after them.", "values": {"host_band_gap_eV": 2.51, "stable_charges": [3, 2, 1, 0], "transition_levels": [{"charges": "+3/+2", "above_valence_band_eV": 0.47, "below_conduction_band_eV": 2.05}, {"charges": "+2/+1", "above_valence_band_eV": 0.98, "below_conduction_band_eV": 1.53}, {"charges": "+1/0", "above_valence_band_eV": 1.47, "below_conduction_band_eV": 1.04}]}, "structure": {"cell": {"a": 9.583, "b": 11.667, "c": 4.97, "beta": 91.46}, "sites": [["Cu", "4e", 0, 0.1554, 0.25], ["In", "4e", 0, 0.6619, 0.25], ["W", "8f", 0.2412, 0.0883, 0.7474], ["O", "8f", 0.1187, 0.1877, 0.5963], ["O", "8f", 0.1292, 0.3178, 0.1024], ["O", "8f", 0.1454, 0.4474, 0.5618], ["O", "8f", 0.1419, 0.0502, 0.0563]], "relaxed_in": "r²SCAN", "starting_structure": "a measured one from the Crystallography Open Database"}, "ground_state": {"method": "r²SCAN", "program": "our DFT code", "energy_above_hull_meV_per_atom": 0, "magnetic_order": "none"}, "notes_on_the_results": {"notes": ["VASP then ran DD-RSH-CAM on eight of the defect's structures and on the perfect cell, with the atoms held. Those are the states that were stable in r²SCAN or might become so, with any other spin that lay lowest in PBEsol but that neither of the two could hold, and the hybrid hasn't tested any other charge. The valence-band top is the perfect cell's highest level, moved by r²SCAN's step from its k-point to the true top, and the gap of 2.5 eV is DD-RSH-CAM's by our DFT code. These values leave out spin–orbit coupling, which hardly changes the ground state's gap. DD-RSH-CAM's share of exact exchange falls from 100% at short range to 13% at long range, which is the inverse of the crystal's electronic permittivity, and is half way between at 0.4 Å. Where a band edge is made of d levels whose shell isn't full, DD-RSH-CAM's gap can be far too wide: by 1 to 3 eV in the monoxides from MnO to NiO (Liu et al., 2020, J. Phys.: Condens. Matter 32, 015502). In our tests it is 0.7 eV too wide in TiO₂, whose shell is empty, and in LiCoO₂, whose cobalt has no moment, it is 6.5 eV where HSE06 gives 4.2. In our tests DD-RSH-CAM gives Cu₂O its measured gap, but makes those of CuCl, CuBr and CuI 0.5 to 0.8 eV too wide.", "As the Fermi level rises through the gap, the defect's charge goes from +3 to +2, then +1, then 0. (+3/+2) lies 0.47 eV above the valence-band top and 2.05 eV below the conduction-band bottom. (+2/+1) lies 0.98 eV above the valence-band top and 1.53 eV below the conduction-band bottom. (+1/0) lies 1.47 eV above the valence-band top and 1.04 eV below the conduction-band bottom. No negative state was found to be stable in the gap (though the crossing (0/−3) lies only 0.18 eV inside the conduction band).", "Counting from the valence-band top, the study from r²SCAN's energies, in HSE06's gap of 1.7 eV, has (+3/+2) at 0.40 eV; (+2/+1) at 0.67 eV; (+1/0) at 1.04 eV. That puts (+3/+2) 1.28 eV, (+2/+1) 1.01 eV and (+1/0) 0.64 eV below HSE06's conduction-band bottom.", "At a charge of +3, it has 6 O at 1.88 to 2.04 Å, where In had 6 O at 2.12 to 2.24 Å. At a charge of +2, with one unpaired electron and 76% of the atoms' spin on one W, it has 6 O at 1.87 to 2.09 Å, where In had 6 O at 2.12 to 2.24 Å. At a charge of +1, with two unpaired electrons and 70% of the atoms' spin on one W, it has 6 O at 1.97 to 2.06 Å, where In had 6 O at 2.12 to 2.24 Å. At a charge of 0, with three unpaired electrons and 64% of the atoms' spin on one W, it has 6 O at 2.01 to 2.09 Å, where In had 6 O at 2.12 to 2.24 Å.", "At a charge of +3, DD-RSH-CAM leaves a force of 1.4 eV/Å, net of any in the perfect cell, on an atom, so that state might gain up to some tenths of an eV by relaxing.", "These further numbers aren't settled. Another state at a charge of −3 isn't counted, since some of the charge is in a band. If it is counted, then by DD-RSH-CAM's own states, at +3, +2, +1, 0, −1 and −3, (0/−3) lies 0.03 eV below the conduction-band bottom. The energy of so spread an electron depends on the cell. At its one k-point, the perfect crystal's lowest empty level lies 0.00 eV above the conduction-band bottom, and the electron gains up to 0.23 eV by exchange with itself."], "on_the_method": {"known_error": "This sort of defect wasn't checked systematically, but donors' levels deeper than 0.1 eV were 0.4 eV from measured ones on average, and anion vacancies' 0.2 eV."}}, "run_times": {"this_property": ["Our DFT code, r²SCAN DFPT permittivity and Born charges with their ground state (24 atoms, 80 k-points, further k-points of its own for the field's response): 4.1 min on 16 vCPUs (AMD EPYC).", "Our DFT code, RPA@r²SCAN dielectric matrix at one q-point with its ground state (24 atoms, 2 k-points, 1,159 empty bands, 150 eV screening cutoff): 29 s on 16 vCPUs (AMD EPYC).", "Our DFT code, DD-RSH-CAM single point (24 atoms, 54 k-points): 3.2 min on 16 vCPUs (AMD EPYC).", "Our DFT code, DD-RSH-CAM's screened stand-in single point with band energies (24 atoms, 54 k-points, bands at 4 k-points): 5.0 min on 16 vCPUs (AMD EPYC).", "Our DFT code, r²SCAN single point (24 atoms, 36 k-points): 14 s on 4 vCPUs (AMD EPYC).", "Our DFT code, HSE06 single point with band energies (24 atoms, 54 k-points, bands at 4 k-points): 4.3 min on 16 vCPUs (AMD EPYC).", "Our DFT code, r²SCAN single point with band energies (24 atoms, 90 k-points, bands at 4 k-points): 10 s on 16 vCPUs (AMD EPYC).", "Our DFT code, r²SCAN DFPT Γ-point phonons, permittivity and Born charges with their ground state (24 atoms, 80 k-points, further k-points of its own for the field's response): 4.9 min on 16 vCPUs (AMD EPYC).", "pydefect, finite-size charge corrections, 41 runs: 2 to 3 s each on 4 vCPUs, summing to 89 s.", "Its runs, timed or not, include those on the perfect crystal, and the semilocal search for the defect's structures."]}}